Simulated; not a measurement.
{"formula": "MgRh3Zn4", "space_group": "P4/mmm", "property": "optical response and colour of a metal", "method": {"name": "r²SCAN", "program": "dft", "known_error": "In our tests on 21 metals, its reflectance near 633 nm missed the measured one by 4 percentage points in the median, but by 19 to 28 in copper, TiN and AuAl₂, and in an earlier test by 38 in VN."}, "notes": ["The spectrum is that of independent particles, without local fields or spin–orbit coupling. The free electrons' damping isn't calculated, but taken as 0.1 eV. The transitions between bands are smeared by 0.1 eV, and their lifetimes, which would smooth peaks and dips, are left out.", "A reflectance is a flat surface's at normal incidence, and the colour is that of its mirror reflection in daylight. They and ε are means over polarisations. The film is free-standing and has that mean ε, and the sunlight is AM1.5G. The sphere is far smaller than the wavelength, and a value for a range is a mean over photon energy.", "The lowest plasmon is taken as the first energy at which ε₁ rises through zero with an ε₂ under 2, or under 5 if that zero is sharp. The strongest peak of energy loss can lie far higher. Over 8 eV ε₁ often grazes zero, so the plasmon can be many eV wide, and another zero could have counted. Its energy hasn't been tested against measurement."], "structure": {"cell": {"a": 4.257, "c": 6.102}, "sites": [["Mg", "1a", 0, 0, 0], ["Rh", "1b", 0, 0, 0.5], ["Rh", "1c", 0.5, 0.5, 0], ["Rh", "1d", 0.5, 0.5, 0.5], ["Zn", "4i", 0, 0.5, 0.2659]], "relaxed_in": "r²SCAN", "starting_structure": "a calculated one from the Alexandria database"}, "values": {"unscreened_plasma_energy_of_free_electrons_eV": 5.23, "least_unscreened_plasma_energy_over_polarisations_eV": 3.75, "polarisation_of_plasmon_and_onset": "across c", "lowest_plasmon_eV": 13.01, "interband_onset_eV": null, "reflectance_percent": {"450 nm": 51, "550 nm": 57, "633 nm": 61, "650 nm": 60}, "permittivity_at_633_nm": {"ε1": -5.3, "ε2": 20}, "interband_ε2": {"0.5 eV": 37, "0.75 eV": 28, "1 eV": 27, "1.25 eV": 25, "1.5 eV": 23, "2 eV": 19, "3 eV": 8.5, "5 eV": 8.5}, "plasmonic_quality_−ε1/ε2_at_633_nm": 0.27, "colour_CIELAB": {"L*": 81, "a*": 0, "b*": 7, "C*": 7}, "sunlight_absorbed_by_an_opaque_piece_percent": 39, "daylight_through_a_10_nm_film_percent": 28, "width_of_hyperbolic_range_eV": 0.0, "absorption_of_a_small_sphere_in_water_um2_per_um3": {"400 to 700 nm": 22, "700 to 1350 nm": 5.3}, "mean_interband_ε2_from_800_to_2500_nm": 27}, "ground_state": {"method": "r²SCAN", "program": "dft", "energy_above_hull_meV_per_atom": 6, "magnetic_order": "none"}, "notes_on_the_results": {"notes": ["The free electrons' plasma energy is 5.23 eV (5.8 across c and 3.8 along c). The plasmon is given for light polarised across c, where the crystal conducts best. That polarisation's ε₁ first rises through zero at 3.52 eV, but with an ε₂ of 6.1 that is too damped to count as a plasmon. The lowest zero that is sharp, or has little loss, is the plasmon at 13.01 eV.", "Up to 8 eV, the mean ε₂ of the transitions between bands has a local peak of 8.6 at 5.0 eV. For light polarised across c, the ε₂ of the transitions between bands is already over 1 at 0.3 eV, the lowest energy that is looked at, so no onset is given. A clear window, in which it stays under 1 just above the plasmon, is looked for only where the plasmon lies under 5 eV.", "At 633 nm, by axis, ε is −8.2 + 17i across c and 0.39 + 25i along c. Depending on the polarisation, it reflects 62% across c and 57% along c, a contrast of 5 points.", "The absorption of a small sphere of it in water has no strong, clear peak between 0.5 and 5 eV, but rises to 48 μm² per μm³ by 5 eV. The sphere's plasmon needs ε₁ near −3.5 and a small ε₂.", "From 0.72 eV to 1.97 eV, ε₁ is negative for one polarisation and positive for another, and that is the widest of several such stretches. But to count as hyperbolic it has to be larger in size than ε₂ in both, and no such range is 0.05 eV wide. Within that stretch it comes nearest at 0.93 eV, where ε is −26 + 29i across c and 10 + 31i along c."]}, "run_times": {"this_property": ["r²SCAN single point with independent-particle optics (8 atoms, 490 k-points, 245-point k-mesh for the optics, 107 bands, k·p interpolation between the k-points): 53 s on 4 vCPUs (AMD EPYC)."]}}